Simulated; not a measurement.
{"formula": "Ni9Zn2Sn", "space_group": "P4/mmm", "property": "electric field gradients and quadrupole couplings", "method": {"name": "r²SCAN", "program": "our DFT code", "known_error": "In our tests on 74 crystals, none a known magnet or with a U, 83 quadrupole couplings lay typically 10% from the measured ones, but small ones can be far off, and in four salts with nearly degenerate d orbitals Fe's Mössbauer splittings were mostly 1.6 to 3 times too large."}, "notes": ["The gradients are for atoms at rest. Vzz is the tensor's principal value of largest size. A coupling is the size of eQVzz/h, for the isotope's tabulated quadrupole moment Q (Stone, IAEA, INDC(NDS)-0833, 2021). A site's number counts its element's sites in the structure's order.", "Spin–orbit coupling is left out, which can move the gradients at and beside Sn. In our tests it moved some heavy elements' by next to nothing, and Bi's in Bi₂Se₃ by over half.", "The gradient at Ni1, Ni2, Ni3 and Ni4 is less sure than the known error says. In our repeats of gradients over 0.3 × 10²¹ V/m² that passed our other checks, our DFT code's and VASP's sizes differed by over a quarter at 17 of 48 sites of Ni and 12 of 44 of Ir, against 4% of all others.", "The gradients are those of the magnetic state, whose order, uneven filling of the orbitals or slight distortion can give a site a gradient or an asymmetry that the structure's symmetry forbids. Where it makes a site's atoms differ, the largest is given. An NQR line leaves out the hyperfine field of that order, which would split it.", "The remaining notes are on the crystal's structure and ground state.", "r²SCAN can give a metal moments that are too large, or that the real one lacks, and can choose the wrong order."], "caution": "Some of these results are doubtful; see the notes after them.", "structure": {"cell": {"a": 3.615, "c": 10.605}, "sites": [["Ni", "1a", 0, 0, 0], ["Ni", "2e", 0, 0.5, 0.5], ["Ni", "2g", 0, 0, 0.338], ["Ni", "4i", 0, 0.5, 0.1781], ["Zn", "2h", 0.5, 0.5, 0.3398], ["Sn", "1c", 0.5, 0.5, 0]], "relaxed_in": "r²SCAN", "starting_structure": "a calculated one from the Alexandria database"}, "values": {"sites": {"Ni1": {"Vzz_1e21_V_per_m2": -3.22, "asymmetry": 0.0, "isotope": "61Ni", "quadrupole_coupling_size_MHz": 12.6, "highest_NQR_line_MHz": 6.3}, "Ni2": {"Vzz_1e21_V_per_m2": 0.74, "asymmetry": 0.56, "isotope": "61Ni", "quadrupole_coupling_size_MHz": 2.9, "highest_NQR_line_MHz": 1.52}, "Ni3": {"Vzz_1e21_V_per_m2": 0.21, "asymmetry": 0.0, "isotope": "61Ni", "quadrupole_coupling_size_MHz": 0.838, "highest_NQR_line_MHz": 0.419}, "Ni4": {"Vzz_1e21_V_per_m2": -1.35, "asymmetry": 0.21, "isotope": "61Ni", "quadrupole_coupling_size_MHz": 5.28, "highest_NQR_line_MHz": 2.66}, "Zn": {"Vzz_1e21_V_per_m2": 0.27, "asymmetry": 0.0, "Vzz_axis": "along c", "isotope": "67Zn", "quadrupole_coupling_size_MHz": 0.804, "highest_NQR_line_MHz": 0.241}, "Sn": {"Vzz_1e21_V_per_m2": 0.91, "asymmetry": 0.0}}}, "ground_state": {"method": "r²SCAN", "program": "our DFT code", "energy_above_hull_meV_per_atom": 26, "magnetic_order": "ferromagnetic", "kind_of_order_is_decided_in_this_method": false}, "notes_on_the_results": {"notes": ["At Zn, a coarser mesh of k-points changes the gradient by 10%.", "At Ni1, Ni2, Ni3, Ni4 and Sn, a coarser mesh of k-points may change the gradient by up to a quarter, or by 0.04 × 10²¹ V/m² where it is small.", "The remaining notes are on the crystal's structure and ground state.", "The magnetic order is undecided, since the lowest states are too close to rank with confidence."]}, "run_times": {"this_property": ["Our DFT code, r²SCAN single point with electric field gradients, 2 runs (12 atoms, spin-polarised): 33 s (600 k-points) and 86 s (1,296 k-points) on 16 vCPUs (AMD EPYC)."]}}